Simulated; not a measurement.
{"formula": "Ge", "space_group": "Fd-3m", "property": "point defect", "of": {"defect": "S on Ge's site"}, "method": {"name": "HSE06 supercell at one k-point, with the atoms relaxed from where r²SCAN left them after a search in PBEsol, and corrected for its size, with r²SCAN's changes of energy in a larger supercell of 128 atoms", "program": "VASP 6.6.1, with our DFT code for the band gap and the permittivities, our DFT code for the step to the valence-band top, and pydefect 0.10.1 for the correction", "known_error": "This sort of defect wasn't checked systematically, but donors' levels deeper than 0.1 eV were 0.3 eV from measured ones on average, and anion vacancies' 0.5 eV; those tests had no larger supercell and no relaxation in the hybrid. This method failed a later check on impurities in Ge, which was that check's only host with a gap under 1 eV. It missed 9 of 19 measured levels, and we allowed at most a fifth. With each missed one put at a band edge, it was off by 31% of the gap on average, and a guess of mid-gap by 24%. That leaves out 11 more, which it hadn't settled or hadn't been run for. Any check of this hybrid's levels against measurement, here or in the notes, used r²SCAN's step from the supercell's highest filled level to the valence-band top. None was repeated with the hybrid's own step, which is used here. That step is calculated in our DFT code, and is taken to be the same in VASP."}, "notes": ["Only the nearest neighbours are listed, so longer bonds may be left out."], "caution": "Some of these results are doubtful; see the notes after them.", "values": {"host_band_gap_eV": 0.77, "stable_charges": [2, 1, 0], "transition_levels": [{"charges": "+2/+1", "above_valence_band_eV": 0.19, "below_conduction_band_eV": 0.58}, {"charges": "+1/0", "above_valence_band_eV": 0.52, "below_conduction_band_eV": 0.24}], "capture_of_a_carrier": {"charge_before": 0, "captures": "hole", "zero_phonon_line_eV": 0.52, "relaxation_energy_eV": 0.1, "mean_phonon_energy_meV": 25, "huang_rhys_factor": null, "classical_barrier_to_nonradiative_capture_eV": null, "emission_peak_if_radiative_eV": 0.43, "emission_width_at_300_K_eV": 0.17}}, "measured": ["Measured on Ge (Fd-3m): defect level below the conduction band 280 meV (for S, substitutional double donor, neutral state D0 (0/+)).", "Measured on Ge (Fd-3m): defect level below the conduction band 0.3 eV (for S, donor (+/0), substitutional).", "Measured on Ge (Fd-3m): defect level below the conduction band 590 meV (for S, double donor, singly ionised state D+ (+/++), substitutional).", "Measured on Ge (Fd-3m): defect level below the conduction band 590 meV, or 0.59 eV (for S, substitutional double donor, singly ionised state D+ (+/++)).", "Measured on Ge (Fd-3m): defect level below the conduction band 590 meV (for S, substitutional double donor, singly ionised state D+ (+/++))."], "structure": {"origin_choice": 2, "cell": {"a": 5.673}, "sites": [["Ge", "8a", 0.125, 0.125, 0.125]], "relaxed_in": "r²SCAN", "starting_structure": "a measured one from the Crystallography Open Database"}, "ground_state": {"method": "r²SCAN", "program": "our DFT code", "energy_above_hull_meV_per_atom": 0, "magnetic_order": "none"}, "notes_on_the_results": {"notes": ["Charges from +2 to −4 were calculated, in a supercell of 54 atoms whose images lie 12.0 Å apart. There, at one mean-value k-point, away from Γ, VASP relaxed 25 defect structures with PBEsol, and then, with r²SCAN, the best at each charge that the defect held. A relaxation stops, often at its first step in the second functional, once it is predicted to gain under 4 meV more in the first or 8 meV in the second, and that gain is counted. One that runs out of steps may have up to 50 meV left. The size correction (after Kumagai and Oba) uses a static permittivity of 17.5. Across a direct gap of only 0.37 eV that permittivity may be too large, and so the correction too small.", "VASP then relaxed the perfect cell and seven of the defect's structures in HSE06, on the same lattice. The perfect cell's atoms hardly moved. The valence-band top is the perfect cell's highest level, moved by HSE06's own step from its k-point to the true top, and the gap of 0.8 eV is HSE06's by our DFT code. The step from the perfect cell's highest filled level to the valence-band top is 0.30 eV, by two HSE06 runs in our DFT code on r²SCAN's structures: the perfect supercell at its one k-point, and the crystal's own cell on a k-mesh. Having only one k-point shifts that level, usually downwards through the exact exchange, and counting the step from it cancels that error.", "With r²SCAN, VASP also relaxed the states that are stable or nearly so in a larger supercell, of 128 atoms whose images lie 16.0 Å apart, and corrected them likewise. That changed their energies by −0.06 eV at +2, +0.08 eV at +1, +0.14 eV at 0, +0.11 eV at −1 and +0.33 eV at −2. HSE06 wasn't run in that cell, and its energies at those charges are given the same changes.", "As the Fermi level rises through the gap, the defect's charge goes from +2 to +1, then 0. (+2/+1) lies 0.19 eV above the valence-band top and 0.58 eV below the conduction-band bottom. (+1/0) lies 0.52 eV above the valence-band top and 0.24 eV below the conduction-band bottom. No negative state was found to be stable in the gap (though the crossing (0/−2) lies only 0.06 eV inside the conduction band).", "Counting from the valence-band top, the study from r²SCAN's energies, in the same gap, has (+2/+1) at 0.06 eV; (+1/0) at 0.43 eV; (0/−2) at 0.76 eV.", "At a charge of +2, it has 4 Ge at 2.51 to 2.54 Å, where Ge had 4 Ge at 2.46 Å. At a charge of +1, with one unpaired electron and 56% of the atoms' spin on two Ge and one S, it has 4 Ge at 2.48 to 2.54 Å, where Ge had 4 Ge at 2.46 Å. At a charge of 0, it has 4 Ge at 2.46 to 2.54 Å, where Ge had 4 Ge at 2.46 Å.", "At a charge of −2 it can rearrange, but the best such structure that was found misses being stable by 0.13 eV where it comes nearest: it has 2 Ge at 2.27 Å, where Ge had 4 Ge at 2.46 Å, and lies 1.6 Å off the site.", "The defect's own relaxation in HSE06 gained 0.00 eV at +2, 0.00 eV at +1, 0.01 eV at 0, 0.03 eV at −1, 0.02 eV at −2, 0.02 eV at −3 and 0.01 eV at −4.", "At a charge of 0 the defect can capture a hole from the valence-band top, which frees 0.52 eV. The atoms then move, and give 0.10 eV to phonons, so the emission peaks at 0.43 eV. By the forces that set off that motion, the phonons' mean energy is 25 meV. That makes the band 0.12 eV wide at half its height in the cold, and 0.17 eV at 300 K. The classical barrier to capture and the Huang–Rhys factor are too sensitive to the small forces that were left on the initial structure to be given. Any error in HSE06's gap passes into these energies. Stiff modes rule the phonons' mean energy, so a Huang–Rhys factor made from it would be a lower bound. In our one test, HSE06 put the emission of C in GaN 0.6 eV too low.", "That near the valence-band top, and at so high a charge, (+2/+1) may not lie in the gap at all, given the error of the correction for the cell's size.", "The remaining notes are on the crystal's structure and ground state.", "In r²SCAN, a gap as narrow as this crystal's is often half the real one, or less."]}, "run_times": {"this_property": ["Our DFT code, r²SCAN single point (2 atoms, 6×6×6 k-mesh): 4 s on 4 vCPUs (Intel Xeon).", "Our DFT code, HSE06 single point with band energies (2 atoms, 7×7×7 k-mesh, bands at 3 k-points): 10 s on 16 vCPUs (AMD EPYC).", "Our DFT code, r²SCAN single point with band energies (2 atoms, 7×7×7 k-mesh, bands at 4 k-points): 5 s on 4 vCPUs (Intel Xeon).", "Our DFT code, r²SCAN DFPT Γ-point phonons, permittivity and Born charges with their ground state (2 atoms, 9×9×9 k-mesh, 9×9×9 k-mesh for the density and further k-points of its own for the field's response): 20 s on 4 vCPUs (Intel Xeon).", "pydefect, finite-size charge corrections, 37 runs: 2 to 5 s each on 4 vCPUs, summing to 86 s.", "Our DFT code, HSE06 single point of the perfect supercell for the step to the valence-band top (54 atoms, 1 k-point): 22 s on 16 vCPUs (Intel Xeon).", "Our DFT code, HSE06 single point with band edges for the step to the valence-band top (2 atoms, 576 k-points): 7 s on 16 vCPUs (Intel Xeon).", "Its runs, timed or not, include those on the perfect crystal, and the semilocal search for the defect's structures."]}}